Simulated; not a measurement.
{"title": "Br₂ breaking the last Ge–Ge back bond of (*Ge)GeBr₃, on Ge(100)-(2×1), with one Br on each dimer atom (after 2 Br₂)", "sort": "cleavage of the last back bond", "process": "chemical etching, by neutral molecules or atoms in a vacuum, with no ions, light or solvent", "equation": "(*Ge)GeBr₃ + Br₂(g) → *GeBr + GeBr₄(g)", "notation": "A star marks an atom that is bound to the rest of the solid, a dot a dangling bond, and (g) one molecule or atom in the gas.", "surface": "Ge(100)-(2×1), with one Br on each dimer atom. It was made from the H-ended face, with Br in place of each H. The surface had already been through (*Ge)₂(*GeBr)GeBr + Br₂(g) → (*Ge)₂GeBr₂ + *GeBr₂. Then came (*Ge)₂GeBr₂ + Br₂(g) → (*Ge)GeBr₃ + *GeBr. Each earlier step gave the lowest such product that a search found, whatever its barrier. Br82 also leans on Ge49, at 2.8 Å, which the site's formula leaves out.", "molecules": ["Br₂, bromine"], "series": [{"series": "A molecule breaks one of a surface atom's bonds (the proton's relay: none; the surface: Ge(100)-(2×1), with one Br on each dimer atom; the site: 1; the bond: to *Ge (a back bond); the atom's end groups: Br₃; the atom's bonds to the solid: 1; the earlier steps: 2 × Br₂)", "what_changes": "the etchant", "here": "Br₂"}, {"series": "A molecule breaks one of a surface atom's bonds (the etchant: Br₂; the proton's relay: none; the atom's end groups: Br₃; the atom's bonds to the solid: 1; the earlier steps: 2 × Br₂; the kind of bond: one to the solid)", "what_changes": "the surface and its site", "here": "Ge(100)-(2×1), with one Br on each dimer atom; site 1; (*Ge)GeBr₃; bond to *Ge (a back bond)"}, {"series": "A molecule breaks one of a surface atom's bonds (the etchant: Br₂; the proton's relay: none; the surface: Ge(100)-(2×1), with one Br on each dimer atom; the site: 1; the atom's end groups at first: Br; the kind of bond: one to the solid; the earlier steps' gas: Br₂)", "what_changes": "the number of earlier steps on that atom, and where an atom has unlike bonds the one that breaks", "here": "2, (*Ge)GeBr₃, bond to *Ge (a back bond)"}, {"series": "A molecule breaks one of a surface atom's bonds (the etchant: X₂; the proton's relay: none; the surface: Ge(100)-(2×1), with one X on each dimer atom; the site: 1; the bond: to *Ge (a back bond); the atom's end groups: X₃; the atom's bonds to the solid: 1; the earlier steps: 2 × X₂)", "what_changes": "the halogen X", "here": "Br"}], "method": {"slab": "The slab was cut from the bulk crystal, with 7 atomic layers and an H-capped back. The lowest 2 layers and their H are held. For this record DFT relaxed all but the 32 held atoms of the slab's 84 (Ge₅₆H₁₆Br₁₂), in a periodic cell of 11.31 by 11.31 Å at 90° (1.28 nm²) that is 30 Å high. The cell's sides and the held atoms' places were set beforehand, with our DFT code, another plane-wave PAW code.", "dft": "Plane-wave PAW DFT in VASP 6.6.1, with a cutoff of 500 eV, a 2×2 mesh of k-points shifted from Γ by 0.5 and 0.5 of a step, Gaussian smearing of 0.01 eV and a dipole correction. Each gas is one molecule in a box, at the same cutoff. The PAW datasets are VASP's Br_GW, Ge_GW, Ge_d and H_GW, whose projectors are applied in real space on slabs. Of an element's two, the one with the d shell as valence is for its atoms in the bonds that the search named, those that leave, those bound to N, O or F before the step, and a gas's. Structures were converged on r²SCAN+rVV10's own forces, to 0.045 eV/Å unless a doubt says otherwise, by our optimiser, in which a learned potential only chooses the next point. Each energy is then a single point from a fresh start, with its total moment held at a whole number. Where a closed shell on a slab had orbitals that polarise easily, or a narrow gap, a start with opposed moments was tried too, and a triplet if that won, if the gap was narrow or, in r²SCAN+rVV10, if one atom had filled and empty levels close together. A molecule with a small gap was tried at other total moments. Other methods began from r²SCAN+rVV10's moments, and on a slab kept an open shell's total. The lowest state is given, and that search can miss a lower one. The values in HSE06-D3(BJ), rev-vdW-DF2 and RPBE are such single points on r²SCAN+rVV10's structures, and not those methods' own minima or saddles. RPBE has no dispersion term, so can put a state that dispersion binds, as it does a large adsorbed molecule, far too high. Short launches in RPBE start each run, seed its spins, and print the charges of r²SCAN+rVV10's orbitals, which they then hold still. Their energies and forces, of which VASP can warn, aren't used. HSE06's exact exchange is on VASP's coarser grid (PRECFOCK = Fast), which by an estimate puts about 1% of such cases off by 0.02 to 0.05 eV, or over 10% of a small value.", "search": "Paths were searched with the potential PET-MAD (PET-MAD-S 1.6, learned from r²SCAN without spin), with D3(BJ) added. From 1 choice of reacting atoms it relaxed 80 poses with the bonds half made, tried to climb from 8 of them to saddles, and drove the bonds from 26 other starts, and found 0 paths. One of the lowest paths was then tried in DFT. A path, or another reaction altogether, may exist. Beside those counts, a second search from 30 new starts, with another learned potential, offered DFT one further path. Paths that begin after some other reaction were refused. That was so for 6 of the first search's tries, so another reaction may come first. The lowest product was also sought by a second search, from new starts. In a further try DFT started again from 1 saddle of earlier searches, with the product at any like bond now counting. Of 1 start, none gave the step's new bonds with no other change, and 1 took the etchant to another atom or bond.", "zero_point_terms": "They are harmonic, from the vibrations of 12 atoms at and around the reacting bonds, with all the others held. DFT's are from central differences of 0.03 Å, which soften the turning of an X–H, so that a free H₂'s or HF's reads up to about 200i cm⁻¹. "}, "known_errors": ["Where 17 saddles from the same search were set against experiments, mostly for small molecules on silicon and metals, r²SCAN+rVV10's energy from the gas was off by 0.38 eV on average (70% of their mean size), and too low in 16. Against seven measured activation energies of eliminations from silanes, halodisilanes and germanes in the gas, r²SCAN+rVV10 with zero-point terms was off by 0.18 eV on average (8%), and missed our mark on the changes between like reactions (0.28 eV off, or about 100% of their mean size). On those molecules ωB97M-V (7%) and CCSD(T) (5%) met our marks. The highest step of one atom's removal didn't predict the measured activation energies of eight whole etches of Si and SiO₂, and missed our mark. Three of those, all by halogens or their atoms, had a stage for which no path to a stable product was found, and the other five were off by 0.8 eV on average (about 80%). These checks, and any counts of repeated searches, are from calculations in our DFT code, another code. The quickest 26 of 28 steps that were searched afresh in both codes had the same sort of outcome, though in one a search found only a part of the path. Their r²SCAN+rVV10 barriers and other energies differed by a mean 0.018 eV (under 2%), and by at most 0.05 eV but for two reaction energies (0.13 and 0.28 eV), whose searches probably found different products. The other 2 weren't compared.", "In a random 44 steps with a whole barrier, a harder search from another seed moved that by a mean 0.04 eV (3%), and lowered no highest saddle by over 0.05 eV, but in two it found only a barrier 0.3 or 0.5 eV (5 or 48%) higher. Of eight with a partial or stray path, it lowered one by 1.05 eV (75% of those barriers' mean). Of 11 with no barrier, it gave a saddle in one. ", "Energies are electronic ones, extrapolated to no smearing, with no zero-point, thermal or entropy terms and no spin–orbit coupling. They hold for this slab and coverage, and the slab's size wasn't varied for this case.", "A surface that earlier steps prepared may not be in its lowest form. ", "The earlier steps leave the group in a pit, where its neighbours' new atoms can press on it, and its leaving relieves that strain. "], "doubts": ["In this step both of the molecule's halves form new bonds. A step in which one atom is taken and the rest escapes as a radical wasn't searched, and may be easier.", "Some of these results are doubtful; see the notes after them."], "reacting_bonds": {"mechanism_searched": "The reacting Ge atom gains Br, and the Ge atom from which it parts gains Br.", "where_the_product's_search_began": "directly", "bonds_to_form": ["Ge49–Br85", "Ge42–Br86"], "bonds_to_break": ["Br85–Br86", "Ge49–Ge42"]}, "outcome": "No path for this step was found, so the barrier is unknown. The search ended thus: “A fragment took another site first.” The product is the lowest that a separate search with the potential found, relaxed by DFT.", "values": [{"quantity": "barrier", "definition": "No path was found.", "eV": null}, {"quantity": "adsorption energy", "definition": "The energy of the adsorbed complex less that of the reactants apart. It's negative where the gas binds, before it reacts. Only places near the reacting sites were searched.", "eV": {"r²SCAN+rVV10": -0.43, "HSE06-D3(BJ)": -0.45, "rev-vdW-DF2": -0.47, "RPBE": 0.06}, "agreement": "The slab's 3 methods with dispersion agree on the sign, and span 0.04 eV, or 9% of r²SCAN+rVV10's value. RPBE, without dispersion, has the opposite sign to r²SCAN+rVV10.", "zero_point_term_to_add_eV": {"r²SCAN+rVV10": 0.01}}, {"quantity": "reaction energy", "definition": "The energy of the products apart less that of the reactants apart. It's negative where the step releases energy.", "eV": {"r²SCAN+rVV10": -2.97, "HSE06-D3(BJ)": -2.62, "rev-vdW-DF2": -2.59, "RPBE": -4.08}, "agreement": "The slab's 3 methods with dispersion agree on the sign, and span 0.38 eV, or 13% of r²SCAN+rVV10's value. RPBE, without dispersion, has the same sign as r²SCAN+rVV10.", "zero_point_term_to_add_eV": {"r²SCAN+rVV10": 0.01}}], "states": {"about": "All of these are r²SCAN+rVV10's, unless a key names another method. An atom's number is its place in the cell, and a bonded neighbour is any atom within about 1.3 times the sum of the covalent radii, which at a saddle can be a mere contact. Energies count from the surface before the step, with any arriving gas far away. A slab's gap and edges are those of the whole thin slab at its k-points, surface states and underside included, so they aren't the material's own. Those points omit Γ, so they can overstate even the slab's gap, and serve only to compare states. Where a molecule has no bound empty level, its LUMO is a state of its box. The dipole is the whole cell's, and is positive where its positive end is on top. Bader's charges are left out where their basins were doubtful, and on a slab with covalent bonds between like atoms, where their signs can mislead. Hirshfeld's are on another scale, and are usually several times smaller. ", "in_order": [{"state": "the surface before the step", "is": "a minimum", "lengths_Å": {"Ge49–Ge42": 2.63}, "bonded_neighbours_Å": {"Ge42": "Ge50 2.49, Ge37 2.53, Ge34 2.57, Ge49 2.63", "Ge49": "Br81 2.35, Br73 2.35, Br83 2.36, Br82 2.84, Br84 2.89, Ge42 2.63"}, "hirshfeld_charges_e": {"Ge42": 0.03, "Ge49": 0.2}, "gap_eV": {"r²SCAN+rVV10": 1.09, "HSE06-D3(BJ)": 1.46}, "band_edges_from_the_vacuum_eV": {"r²SCAN+rVV10": {"highest_filled": -6.27, "lowest_empty": -5.18}, "HSE06-D3(BJ)": {"highest_filled": -6.5, "lowest_empty": -5.04}}, "dipole_e_Å": -1.04}, {"state": "the arriving gas", "is": "a molecule of Br₂", "lengths_Å": {"Br85–Br86": 2.29}, "bonded_neighbours_Å": {"Br85": "Br86 2.29", "Br86": "Br85 2.29"}, "hirshfeld_charges_e": {"Br85": 0.0, "Br86": 0.0}, "homo_lumo_gap_eV": {"r²SCAN+rVV10": 2.64, "HSE06-D3(BJ)": 3.7}}, {"state": "the adsorbed complex", "is": "a minimum off the path, the lowest that was found with the gas whole, which may lie at another site", "energy_eV": -0.43, "lengths_Å": {"Br85–Br86": 2.33, "Br85–Br83": 3.0, "Br86–Br75": 3.65}, "bonded_neighbours_Å": {"Br75": "Ge51 2.31", "Br83": "Ge49 2.41", "Br85": "Br86 2.33", "Br86": "Br85 2.33"}, "hirshfeld_charges_e": {"Br75": -0.06, "Br83": -0.08, "Br85": -0.03, "Br86": -0.06}, "gap_eV": {"r²SCAN+rVV10": 1.05, "HSE06-D3(BJ)": 1.43}, "dipole_e_Å": -1.23}, {"state": "the surface after the step", "is": "a minimum", "lengths_Å": {"Ge42–Br86": 2.52}, "bonded_neighbours_Å": {"Ge42": "Ge34 2.48, Ge50 2.48, Ge37 2.63, Br86 2.52, Br84 2.74", "Br86": "Ge42 2.52"}, "hirshfeld_charges_e": {"Ge42": 0.11, "Br86": -0.13}, "gap_eV": {"r²SCAN+rVV10": 1.15, "HSE06-D3(BJ)": 1.48}, "band_edges_from_the_vacuum_eV": {"r²SCAN+rVV10": {"highest_filled": -6.08, "lowest_empty": -4.93}, "HSE06-D3(BJ)": {"highest_filled": -6.31, "lowest_empty": -4.83}}, "dipole_e_Å": -0.92, "other_bonds_since_the_reactants": "Ge42–Br84 formed"}, {"state": "the leaving gas", "is": "a molecule of GeBr₄", "lengths_Å": {"Ge49–Br85": 2.28}, "bonded_neighbours_Å": {"Ge49": "Br73 2.28, Br85 2.28, Br83 2.28, Br81 2.28", "Br85": "Ge49 2.28"}, "hirshfeld_charges_e": {"Ge49": 0.31, "Br85": -0.08}, "homo_lumo_gap_eV": {"r²SCAN+rVV10": 3.99, "HSE06-D3(BJ)": 4.89}}]}, "structures": {"about": "Positions in Å of the reacting groups and the atoms that hold them, with the vacuum along +z. The minima and saddles are r²SCAN+rVV10's. The slab is periodic in its plane, so two bonded atoms may be printed a cell apart.", "the surface before the step": "Ge34 5.72 8.40 12.89; Ge37 8.43 5.70 12.65; Ge42 7.22 7.02 14.44; Ge49 6.52 6.41 16.90; Ge50 9.29 8.02 15.40; Br73 6.19 8.73 17.11; Br81 8.58 5.80 17.86; Br82 6.43 3.63 16.35; Br83 5.18 5.78 18.73; Br84 4.07 5.95 15.44", "the surface after the step": "Ge34 5.70 8.57 12.70; Ge37 8.32 5.71 12.66; Ge42 7.15 7.38 14.32; Ge50 9.31 7.92 15.44; Br82 7.53 4.28 17.09; Br84 5.13 5.74 15.15; Br86 6.09 8.51 16.30"}, "notes_on_the_results": {"doubts": ["The layer is crowded, with a Br of the reacting atom 3.12 Å from another atom's, and the energies include that strain or its relief."]}, "run_times": ["r²SCAN+rVV10 relaxation in VASP, with the learned potential PET-MAD choosing the steps (80 atoms): 640 s on 16 vCPUs (AMD EPYC).", "r²SCAN+rVV10 single point in VASP, after a rough start in RPBE, 17 runs (80 to 86 atoms): 353 to 3,845 s each on 32 vCPUs (AMD EPYC, Intel Xeon).", "search for the lowest product with the learned potential PET-MAD and D3(BJ), 3 runs (82 to 86 atoms): 129 to 221 s each on 16 vCPUs (AMD EPYC, Intel Xeon).", "r²SCAN+rVV10 relaxation in VASP, with the learned potential PET-MAD choosing the steps, 14 runs (80 to 86 atoms): 346 to 1,887 s each on 32 vCPUs (AMD EPYC, Intel Xeon).", "r²SCAN+rVV10 relaxation of a molecule in VASP, with the learned potential PET-MAD choosing the steps, 3 runs (2 to 5 atoms): 129 to 223 s each on 8 vCPUs (AMD EPYC, Intel Xeon).", "r²SCAN+rVV10 single point of a molecule in VASP, after a rough start in RPBE, 3 runs (2 to 5 atoms): 199 to 788 s each on 8 vCPUs (AMD EPYC, Intel Xeon).", "relaxations with the learned potential PET-MAD and D3(BJ) (84 atoms): 308 s on 8 vCPUs (AMD EPYC).", "search for the step's paths with the learned potential PET-MAD and D3(BJ), 2 runs (86 atoms): 3,312 to 4,884 s each on 16 vCPUs (AMD EPYC, Intel Xeon).", "starts for a second search with the learned potential PET-MAD and D3(BJ), 2 runs (86 atoms): 202 to 311 s each on 8 vCPUs (AMD EPYC, Intel Xeon).", "searches for saddles and their ends with a learned potential, and not DFT, 2 runs (86 atoms): 158 to 197 s each on one shared H100.", "single points on a second search's paths with the learned potential PET-MAD and D3(BJ) (86 atoms): 132 s on 4 vCPUs (AMD EPYC).", "r²SCAN+rVV10 search for saddles and their ends in VASP, with the learned potential PET-MAD choosing the steps, 2 runs (86 atoms): 26,652 to 29,742 s each on 32 vCPUs (AMD EPYC, Intel Xeon).", "first guesses at the step's saddles with the learned potential PET-MAD and D3(BJ) (86 atoms): 202 s on 16 vCPUs (Intel Xeon).", "relaxations with a learned potential, and not DFT (81 atoms): 26 s on one shared H100.", "checks of the proposed structures with the learned potential PET-MAD and D3(BJ) (86 atoms): 44 s on 8 vCPUs (AMD EPYC).", "rev-vdW-DF2 single point of a molecule in VASP, after a rough start in RPBE, 2 runs (2 to 5 atoms): 129 to 1,424 s each on 8 vCPUs (AMD EPYC, Intel Xeon).", "RPBE single point of a molecule in VASP, after a rough start in RPBE, 2 runs (2 to 5 atoms): 41 to 283 s each on 8 vCPUs (AMD EPYC).", "HSE06-D3(BJ) single point of a molecule in VASP, after a rough start in RPBE, 2 runs (2 to 5 atoms): 43 to 54 s each on 8 vCPUs (AMD EPYC, Intel Xeon).", "rev-vdW-DF2 single point in VASP, after a rough start in RPBE, 4 runs (81 to 86 atoms): 703 to 1,197 s each on 16 vCPUs (AMD EPYC).", "RPBE single point in VASP, after a rough start in RPBE, 4 runs (81 to 86 atoms): 414 to 774 s each on 16 vCPUs (AMD EPYC, Intel Xeon).", "HSE06-D3(BJ) single point in VASP, after a rough start in RPBE, 4 runs (81 to 86 atoms): 2,859 to 4,996 s each on 32 vCPUs (AMD EPYC, Intel Xeon).", "r²SCAN+rVV10 force constants by finite differences in VASP, 5 runs (81 to 86 atoms): 4,985 to 10,654 s each on 32 vCPUs (AMD EPYC, Intel Xeon).", "r²SCAN+rVV10 force constants by finite differences in VASP, 2 runs (2 to 5 atoms): 281 to 904 s each on 8 vCPUs (AMD EPYC).", "search for open lines to the bond with the learned potential PET-MAD and D3(BJ) (86 atoms): 257 s on 16 vCPUs (AMD EPYC).", "r²SCAN+rVV10 search for a direct attack in VASP, with the learned potential PET-MAD choosing the steps (86 atoms): 3,262 s on 32 vCPUs (Intel Xeon)."]}